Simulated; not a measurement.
{"formula": "Ca2IrO4", "space_group": "Cmmm", "property": "surface energy and work function", "of": {"face": "(1 1 0)", "termination": "half a plane of Ca, with O at 1.50 Å beneath it as cut"}, "method": {"name": "r²SCAN on a slab", "program": "dft", "known_error": "In our r²SCAN tests on four faces of Fe and Ni, work functions were 0.25 to 1.0 eV too low, and Fe's mean surface energy matched measurement; other magnets' are untested."}, "notes": ["The slab was started in the crystal's magnetic order, and no other was tried at the face.", "The surface stress is rough: in our test on one face of a metal, it went from 0.8 to 1.9 N/m with the mesh and the thickness.", "The moments are sizes, for each element's outermost atoms, however deep those lie. Each is within a sphere whose radius is about 0.4 of its atom's shortest bond, so a change in that bond at the face changes the value by that alone.", "The cut leaves half of one plane on each side, and a face that ends in a whole plane can have very different values.", "The cut breaks 16.3 Ca–O (2.32 to 2.36 Å) bonds per nm², for the two new faces together.", "The slab is bare and stoichiometric. A learned potential (PET-OMat) chose its cut and starting positions, from which r²SCAN relaxed it. A reconstruction may have been missed, and no other thickness was tried.", "The values leave out spin–orbit coupling.", "The remaining notes are on the crystal's structure and ground state.", "Without a U, r²SCAN can turn an insulating oxide or halide with moments into a metal.", "The magnetic orders were compared without spin–orbit coupling, which is strong on Ir, and can change which is lowest.", "r²SCAN can give a metal moments that are too large, or that the real one lacks, and can choose the wrong order."], "caution": "Some of these results are doubtful; see the notes after them.", "structure": {"cell": {"a": 6.773, "b": 9.112, "c": 3.244}, "sites": [["Ca", "4e", 0.25, 0.25, 0], ["Ir", "2c", 0.5, 0, 0.5], ["O", "4g", 0.3169, 0, 0], ["O", "4j", 0, 0.2758, 0.5]], "relaxed_in": "r²SCAN", "starting_structure": "a calculated one from the Open Quantum Materials Database", "slab": {"atoms": 28, "thickness_A": 10.9, "surface_cell": {"a": 5.68, "b": 6.49, "gamma": 90.0}}}, "values": {"surface_energy_J_per_m2": 1.09, "work_function_eV": 1.15, "tensile_surface_stress_averaged_over_directions_N_per_m": -0.1, "outer_atoms_move_out_from_slab_middle_A": {"Ca": -0.33}, "moment_within_spheres_of_topmost_atoms_μB": {"Ir": 0.45}, "their_moment_within_spheres_in_the_crystal_μB": {"Ir": 0.47}}, "ground_state": {"method": "r²SCAN", "program": "dft", "energy_above_hull_meV_per_atom": 37, "magnetic_order": "antiferromagnetic", "kind_of_order_is_decided_in_this_method": false}, "notes_on_the_results": {"notes": ["A work function as low as this is doubtful, and the real one is probably higher.", "The remaining notes are on the crystal's structure and ground state.", "The magnetic order is undecided, since the lowest states are too close to rank with confidence.", "Spin–orbit coupling takes the ground state's density of states at the Fermi level from 0.12 to 0.22 per eV per atom."]}, "run_times": {"this_property": ["The learned potential PET-OMat, first guess at the structure, which DFT may not use (14 atoms): 12 s on 4 vCPUs (AMD EPYC).", "The learned potential PET-OMat, screening and relaxations of candidate slabs, 4 runs: from 40 s (at most 96 atoms, 1 face) to 4.7 min (at most 96 atoms, 12 faces) on 16 vCPUs, summing to 8.0 min.", "r²SCAN relaxation in a fixed cell, 4 runs (spin-polarised, cell with vacuum): from 66 s (28 atoms, 42 k-points, 4 steps) to 3.7 min (70 atoms, 18 k-points, 6 steps) on 16 vCPUs (AMD EPYC), summing to 9.1 min.", "r²SCAN single point, 7 runs (spin-polarised): from 42 s (14 atoms, 1,020 k-points) to 4.2 min (70 atoms, 45 k-points, cell with vacuum) on 16 vCPUs (AMD EPYC), summing to 17 min.", "r²SCAN single point with band energies (70 atoms, 45 k-points, bands at 17 k-points, spin-polarised, cell with vacuum): 6.0 min on 16 vCPUs (AMD EPYC).", "Together these used 11 vCPU-hours.", "These runs were for 4 cuts of its faces together."]}}